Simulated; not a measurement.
{"formula": "BiNbO4", "space_group": "Cmc2_1", "property": "quasiparticle band gap", "method": {"name": "G₀W₀ from r²SCAN, without phonons or spin–orbit coupling, but for the values that name the coupling", "program": "dft", "known_error": "In our tests on 47 oxides of early transition metals, G₀W₀ from r²SCAN was nearly always too wide: by 0.3 eV on average against ten band gaps, and by 1.2 against 37 edges of absorption. With Ti, V or Cr that is probably partly because our basis is incomplete."}, "notes": ["For the gap with spin–orbit coupling, each band edge is moved as the coupling moves it in r²SCAN.", "Excitons absorb light below this gap: by some tens of meV in a covalent semiconductor, by up to several tenths of an eV in an oxide, and by 1 to 4 eV where molecular ions or separate groups, such as NO₂⁻ or VO₄³⁻, hold them.", "The DFT code gives the quasiparticle levels, and our own scripts extrapolate them in plane waves and k-points and interpolate them onto a denser mesh of k-points.", "Coordinates of k are in the reciprocal axes of the conventional cell."], "caution": "Some of these results are doubtful; see the notes after them.", "values": {"band_gap_eV": 3.73, "gap_type": "indirect", "valence_top_at": "near k = (0.44, 0.05, 0)", "conduction_bottom_at": "zone-boundary point k = (0, 1, 0)", "least_direct_gap_eV": 4.17, "least_direct_gap_at": "near k = (0, 0.02, 0.17)", "numerical_error_eV": 0.08, "quasiparticle_weight_at_valence_top": 0.74, "quasiparticle_weight_at_conduction_bottom": 0.78, "gap_between_the_same_states_in_r²SCAN_eV": 2.77, "gap_between_the_same_states_with_bare_exchange_eV": 12.5, "band_gap_with_spin_orbit_eV": 3.58, "least_direct_gap_with_spin_orbit_eV": 4.16}, "measured": ["Measured on BiNbO4 (phase not stated): band gap 3.5 eV.", "Measured on BiNbO4 (phase not stated): band gap 2.6 eV.", "Measured on BiNbO4 (P-1): band gap 3.36 eV (powder, diffuse reflectance).", "Measured on BiNbO4 (Pnna): band gap 3.08 eV (powder, diffuse reflectance).", "Measured on NbBiO4 (P-1): optical gap 3.36 eV (at an unstated temperature, by diffuse reflectance, on a polycrystal)."], "structure": {"cell": {"a": 3.915, "b": 15.102, "c": 5.645}, "sites": [["Bi", "4a", 0, 0.1923, 0], ["Nb", "4a", 0, 0.4178, 0.0448], ["O", "4a", 0, 0.0933, 0.5827], ["O", "4a", 0, 0.3008, 0.2763], ["O", "4a", 0, 0.3242, 0.8064], ["O", "4a", 0, 0.4804, 0.3631]], "relaxed_in": "r²SCAN", "starting_structure": "a calculated one from the Open Quantum Materials Database"}, "ground_state": {"method": "r²SCAN", "program": "dft", "energy_above_hull_meV_per_atom": 25, "band_gap_eV": 2.76, "band_gap_with_spin_orbit_eV": 2.61, "magnetic_order": "none"}, "notes_on_the_results": {"notes": ["In r²SCAN the conduction-band bottom is at Γ, where G₀W₀'s band is too near its own bottom to tell which is lower.", "On 48 k-points, with the screening and the empty bands cut off at 100 eV, G₀W₀'s gap is an unconverged 3.53 eV. Extrapolating the mesh, from 32 and 48 points, changes that by −0.05 eV. Extrapolating the basis, by runs with harder PAW files and cutoffs of up to 260 eV on a coarser mesh, and by a remainder that is fitted to higher cutoffs in small cells, changes it by +0.26 eV. An edge lies between the mesh's points, where the correction is interpolated. The numerical error is about ±0.08 eV, mostly from the basis.", "The remaining notes are on the crystal's structure and ground state.", "The crystal lies 25 meV per atom above another structure of this formula, a measured one (COD 1532718) in space group Pnna."]}, "run_times": {"this_property": ["G₀W₀@r²SCAN quasiparticle energies with their ground state, 4 runs (12 atoms): from 15 s (2×2×2 k-mesh, 431 bands, 100 eV screening cutoff) to 69 s (32 k-points, 431 bands, 100 eV screening cutoff) on 4 vCPUs (AMD EPYC), summing to 2.8 min.", "G₀W₀@r²SCAN quasiparticle energies with their ground state, 2 runs (12 atoms): 41 s (48 k-points, 431 bands, 100 eV screening cutoff) and 50 s (2×2×2 k-mesh, 1,649 bands, 260 eV screening cutoff) on 16 vCPUs (AMD EPYC).", "r²SCAN single point with band energies, 2 runs (12 atoms, 48 k-points): 10 s (bands at 16 k-points) and 10 s (bands at 3 k-points) on 4 vCPUs (AMD EPYC).", "r²SCAN+SOC single point with band energies (12 atoms, 48 k-points, with a search for the band edges over many further k-points): 18 s on 16 vCPUs (AMD EPYC).", "Together these used 42 vCPU-minutes."]}}